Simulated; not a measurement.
{"title": "The residual resistivity of CuAl2 (θ phase) with Rh on sites of Cu, 2.9 for each 100 of all its sites, which is 9% of its Cu sites", "composition, at.%": {"Cu": 30.5, "Al": 66.7, "Rh": 2.9}, "the perfect crystal": "CuAl2 (θ phase), I4/mcm (140)", "series": ["The residual resistivity of CuAl2 (θ phase) with Rh on sites of Cu", "The residual resistivity of CuAl2 (θ phase) with defects, about 3 for each 100 of all the crystal's sites", "The residual resistivity of aluminides with Rh on sites of the other element, about 3 for each 100 of all the crystal's sites"], "method": "The Kubo–Greenwood formula, summed by our own script on the levels and velocities of plane-wave PAW DFT in VASP 6.6.1, in r²SCAN, PBEsol and LDA, all on structures that PBEsol relaxed at 400 eV on 2×2×2 k-points. Each method has one self-consistent run on each cell, on 8 other inequivalent k-points, at 400 eV, with a Gaussian smearing of 0.1 eV and the PBE PAW datasets Al, Cu and Rh. The runs have no spin, and no moments were tried. A periodic cell conducts perfectly by itself, so each one's conductivity, as a mean over directions, was summed with an added scattering rate η of 0.1 to 0.5 eV (a Lorentzian's half width), and fitted to 1/(ρ + aη) + cη. The result is the cells' mean ρ, and the extrapolation is our own. The atoms are at rest, so it leaves out phonons, as well as grain boundaries, surfaces, spin–orbit coupling and localisation beyond the cell.", "structures found by": "Three supercells of different shapes each had 70 Cu and 140 Al sites. In each, 6 random Cu atoms were replaced by Rh. Each cell was shaken and relaxed on the learned potential PET-MAD, and PBEsol then relaxed its atoms and its cell. The disorder is frozen in, and wasn't annealed. We didn't calculate whether the crystal would hold so much, or would hold it in this form, so a real film may instead have other defects, clusters or a second phase.", "our tests": "We compared about 680 of our results with about 3 defects for each 100 sites, in PBEsol, with the dilute limit by another method and program, which they needn't match exactly. In hosts with ample carriers, about 530 defects with no spin gave a median of 0.99 times that limit, with four fifths between 0.78 and 1.22 times, and all between 0.3 and 2.5. Another 70 weak scatterers, whose limit is under 5 µΩ·cm, gave 0.8 to 2.3 times, and 34 that were run with spin 0.2 to 1.9. In semimetals and other hosts with few carriers, 46 gave 0.1 to 3.3 times. That leaves out the cases that we call unresolved and ten whose guests lay in another place, and no larger amount was compared. The functionals share these errors, so their spread is no bound on them.", "lab check": "This method narrowly passed its lab check on crystals. r²SCAN (or PBEsol, for three with moments) was off by a factor of 1.32 on average, where our limit for passing is 1.35, against the measured residual resistivities of 21 crystals with 2 to 26% of vacancies or solutes. It gave 0.6 to 1.3 times the measured value, but 3.5 times for one nitride whose perfect crystal is unstable. It put in the right order all ten pairs that differ only in amount, and whose measured values differ by over 20%. None had interstitials or exchanged atoms, and none was of NiAl, TiN, Ru, Mo, Rh or Ir.", "results": {"r²SCAN": {"the residual resistivity, in µΩ·cm": 9.1, "the same from each cell alone, µΩ·cm": [9.7, 8.8, 8.9], "the same from η of 0.2 to 0.6 eV, µΩ·cm": 10.5, "the same for the perfect crystal, which should give zero, µΩ·cm": 0.8, "states at the Fermi level, per eV and atom": 0.33, "the perfect crystal's states there": 0.29}, "PBEsol": {"the residual resistivity, in µΩ·cm": 8.5, "the same from each cell alone, µΩ·cm": [9.0, 8.3, 8.2], "the same from η of 0.2 to 0.6 eV, µΩ·cm": 9.8, "the same for the perfect crystal, which should give zero, µΩ·cm": 0.7, "states at the Fermi level, per eV and atom": 0.35, "the perfect crystal's states there": 0.31}, "LDA": {"the residual resistivity, in µΩ·cm": 8.3, "the same from each cell alone, µΩ·cm": [8.9, 8.2, 7.9], "the same from η of 0.2 to 0.6 eV, µΩ·cm": 9.6, "the same for the perfect crystal, which should give zero, µΩ·cm": 0.7, "states at the Fermi level, per eV and atom": 0.35, "the perfect crystal's states there": 0.31}}, "the methods' range, as % of their mean": 9, "the resistivity over the number of defects for each 100 of all the sites, µΩ·cm": {"r²SCAN": 3.2, "PBEsol": 3.0, "LDA": 2.9}, "each element's rough share of the states at the Fermi level within the atoms' spheres, in r²SCAN, %": {"Cu": 47, "Al": 42, "Rh": 10}, "the relaxed cells, in PBEsol": {"density, g/cm³": 4.6, "the perfect crystal's density, g/cm³": 4.49, "swelling over the perfect crystal with as many sites, % by volume (unsure by 0.5 points or more)": 0.4, "the largest principal strain of any cell against the perfect crystal, at equal volumes, % (unsure by up to 2 points)": 0.7, "rms move of the atoms from their sites, Å": 0.04, "shortest and typical distance from an atom of the first element to the nearest of the second, Å": {"Rh–Rh": [2.66, 4.71], "Rh–Cu": [2.46, 2.5], "Rh–Al": [2.5, 2.53], "Cu–Cu": [2.31, 2.41], "Cu–Al": [2.52, 2.54], "Al–Al": [2.69, 2.71]}}, "the first cell": {"vectors, Å": [[-12.003, -5.981, 4.783], [-6.028, 11.979, -4.829], [-3.044, -9.019, -12.123]], "atoms, Å": [["Al", -17.09, -2.05, -9.74], ["Al", -16.02, -6.95, -7.36], ["Al", -16.02, -5.07, -9.78], ["Al", -17.1, -3.98, -7.37], ["Al", -14.14, 0.93, -12.11], ["Al", -12.99, -3.98, -9.76], ["Al", -13.02, -2.07, -12.14], ["Al", -14.1, -0.98, -9.74], ["Al", -5.07, -8.06, -9.65], ["Al", -10.03, -0.99, -12.13], ["Al", -10.03, 0.92, -14.51], ["Al", -11.1, 2.01, -12.1], ["Al", -14.06, -5.06, -7.33], ["Al", -13.0, -9.95, -4.91], ["Al", -13.0, -8.04, -7.32], ["Al", -14.08, -6.96, -4.89], ["Al", -11.09, -2.05, -9.72], ["Al", -10.0, -6.98, -7.31], ["Al", -10.02, -5.05, -9.74], ["Al", -11.1, -3.99, -7.31], ["Al", -8.09, 0.91, -12.14], ["Al", -7.02, -3.98, -9.68], ["Al", -7.0, -2.07, -12.16], ["Al", -8.09, -0.96, -9.67], ["Al", -8.08, -5.05, -7.27], ["Al", -13.0, 2.03, -9.68], ["Al", -7.01, -8.07, -7.27], ["Al", -8.07, -6.96, -4.84], ["Al", -5.1, -2.07, -9.67], ["Al", -10.01, 5.01, -12.08], ["Al", -3.99, -5.05, -9.68], ["Al", -5.07, -3.98, -7.26], ["Al", -11.08, -8.06, -4.84], ["Al", -16.01, -0.98, -7.33], ["Al", -16.02, 0.92, -9.69], ["Al", -17.1, 2.04, -7.28], ["Al", -14.1, 0.93, -7.27], ["Al", -13.0, -3.95, -4.92], ["Al", -13.0, -2.06, -7.32], ["Al", -14.09, -0.96, -4.92], ["Al", -11.08, 3.94, -9.69], ["Al", -10.01, -0.97, -7.3], ["Al", -10.02, 0.93, -9.7], ["Al", -11.09, 2.03, -7.28], ["Al", -2.08, -5.06, -7.26], ["Al", -6.99, 2.01, -9.65], ["Al", -19.01, -2.05, -7.3], ["Al", -8.1, 5.02, -9.69], ["Al", -11.08, -2.06, -4.88], ["Al", -9.97, -6.95, -2.45], ["Al", -9.97, -5.04, -4.88], ["Al", -11.07, -3.94, -2.47], ["Al", -8.07, 0.92, -7.24], ["Al", -6.98, -3.95, -4.88], ["Al", -6.98, -2.06, -7.25], ["Al", -8.09, -0.97, -4.83], ["Al", -17.09, -2.05, -4.93], ["Al", -4.0, -0.96, -7.24], ["Al", -16.01, -5.06, -4.89], ["Al", -5.1, 2.01, -7.28], ["Al", -5.05, -2.07, -4.81], ["Al", -9.99, 5.03, -7.28], ["Al", -3.97, -5.06, -4.86], ["Al", -5.04, -3.95, -2.44], ["Al", -14.07, -5.04, -2.53], ["Al", -19.01, 2.03, -4.9], ["Al", -13.0, -8.04, -2.49], ["Al", -2.05, -0.96, -4.83], ["Al", -11.08, -8.02, -0.05], ["Al", -16.0, -0.96, -2.51], ["Al", -16.0, 0.94, -4.89], ["Al", -17.09, 2.03, -2.49], ["Al", -8.06, -5.04, -2.45], ["Al", -12.99, 2.04, -4.89], ["Al", -12.99, 3.93, -7.26], ["Al", -14.09, 5.04, -4.88], ["Al", -14.08, 0.94, -2.49], ["Al", -12.99, -3.94, -0.04], ["Al", -12.99, -2.04, -2.51], ["Al", -14.07, -0.97, -0.06], ["Al", -11.08, 3.94, -4.88], ["Al", -9.99, -0.96, -2.45], ["Al", -9.99, 0.94, -4.89], ["Al", -11.09, 2.03, -2.47], ["Al", -8.08, 6.93, -7.26], ["Al", -6.99, 2.04, -4.83], ["Al", -7.0, 3.94, -7.27], ["Al", -8.07, 5.03, -4.87], ["Al", -11.06, -2.04, -0.04], ["Al", -16.01, 5.06, -2.47], ["Al", -10.0, -5.04, -0.04], ["Al", -11.07, -3.96, 2.39], ["Al", -8.08, 0.94, -2.46], ["Al", -6.96, -3.94, -0.03], ["Al", -6.98, -2.06, -2.44], ["Al", -8.07, -0.95, -0.05], ["Al", -5.04, 3.93, -4.85], ["Al", -3.96, -0.97, -2.43], ["Al", -3.97, 0.97, -4.81], ["Al", -5.04, 2.06, -2.41], ["Al", -2.04, 0.97, -2.41], ["Al", -6.99, 8.01, -4.84], ["Al", -0.95, -2.03, -2.4], ["Al", -2.05, -0.97, 0.04], ["Al", -14.06, 6.96, -2.45], ["Al", -12.97, 2.04, -0.1], ["Al", -12.99, 3.96, -2.49], ["Al", -17.11, -3.96, -12.22], ["Al", -5.04, -2.05, -0.04], ["Al", -9.97, 5.05, -2.48], ["Al", -9.98, 6.94, -4.86], ["Al", -11.08, 8.03, -2.44], ["Al", -14.11, -5.06, -12.19], ["Al", -13.03, -9.98, -9.75], ["Al", -9.98, 0.95, -0.08], ["Al", -14.06, -6.96, -9.75], ["Al", -8.06, 6.94, -2.42], ["Al", -6.95, 2.06, -0.09], ["Al", -6.99, 3.95, -2.46], ["Al", -11.1, -3.96, -12.18], ["Al", -17.09, 3.95, -0.05], ["Al", -3.95, 5.03, -2.41], ["Al", -15.99, 0.95, -0.11], ["Al", -8.09, -0.98, -14.57], ["Al", -11.08, -8.06, -9.72], ["Al", -16.03, -0.99, -12.15], ["Al", -10.0, -11.03, -9.73], ["Al", -11.07, -9.95, -7.3], ["Al", -8.09, -5.05, -12.08], ["Al", -7.02, -9.96, -9.73], ["Al", -3.95, 0.94, 0.01], ["Al", -8.1, -6.99, -9.69], ["Al", -17.1, -8.03, -9.78], ["Al", -3.98, -6.96, -12.03], ["Al", -12.99, -2.02, 2.38], ["Al", -5.08, -3.98, -12.07], ["Al", -14.08, -11.03, -7.32], ["Al", -18.99, -3.97, -9.76], ["Al", -19.03, -2.06, -12.11], ["Al", -20.12, -0.96, -9.72], ["Cu", -6.05, -0.03, -10.91], ["Cu", -15.06, -3.04, -10.96], ["Cu", -15.04, -3.01, -8.55], ["Cu", -12.08, -0.03, -13.34], ["Cu", -12.07, -0.02, -10.93], ["Cu", -15.05, -8.97, -6.12], ["Cu", -15.03, -9.01, -3.69], ["Cu", -12.02, -6.02, -6.03], ["Cu", -9.04, -3.0, -10.92], ["Cu", -9.05, -3.01, -8.5], ["Cu", -9.04, -9.0, -6.0], ["Cu", -15.05, 2.97, -8.47], ["Cu", -6.03, -6.02, -8.47], ["Cu", -6.03, -6.02, -6.06], ["Cu", -18.07, -0.01, -8.52], ["Cu", -18.05, -0.01, -6.11], ["Cu", -15.06, -3.04, -6.14], ["Cu", -15.04, -2.99, -3.72], ["Cu", -12.06, -0.01, -8.51], ["Cu", -12.04, -0.02, -6.09], ["Cu", -9.03, 2.95, -10.89], ["Cu", -9.05, 2.98, -8.48], ["Cu", -12.01, -5.99, -3.68], ["Cu", -12.04, -5.98, -1.34], ["Cu", -9.04, -3.0, -6.08], ["Cu", -9.03, -3.01, -3.66], ["Cu", -6.02, -0.01, -5.96], ["Cu", -6.02, -6.0, -3.65], ["Cu", -12.03, 5.99, -6.08], ["Cu", -3.02, -3.0, -6.05], ["Cu", -3.01, -3.03, -3.63], ["Cu", -6.05, 5.97, -8.48], ["Cu", -6.02, 5.97, -6.06], ["Cu", -15.06, 3.0, -6.07], ["Cu", -15.03, 2.99, -3.68], ["Cu", -15.03, -3.02, -1.35], ["Cu", -12.03, 0.0, -3.68], ["Cu", -12.04, -0.02, -1.26], ["Cu", -9.03, 2.98, -6.08], ["Cu", -9.05, 2.99, -3.67], ["Cu", -12.02, -5.96, 3.67], ["Cu", -9.02, -3.01, -1.23], ["Cu", -8.99, -2.98, 1.19], ["Cu", -6.03, -0.02, -3.62], ["Cu", -6.0, 0.0, -1.25], ["Cu", -9.02, 8.98, -6.05], ["Cu", -9.03, 8.98, -3.62], ["Cu", -15.04, 3.01, -1.3], ["Cu", -18.06, -6.01, -11.08], ["Cu", -12.03, 5.99, -3.67], ["Cu", -12.01, 5.99, -1.26], ["Cu", -12.0, 0.04, 1.16], ["Cu", -15.07, -9.03, -8.54], ["Cu", -9.03, 2.99, -1.28], ["Cu", -12.03, -6.03, -11.04], ["Cu", -6.02, 6.0, -3.64], ["Cu", -9.05, -3.04, -13.36], ["Cu", -12.06, -12.03, -8.53], ["Cu", -12.03, -11.99, -6.11], ["Cu", -9.07, -9.0, -11.01], ["Cu", -2.99, 2.98, -1.11], ["Cu", -6.05, -6.03, -10.86], ["Cu", -9.06, 2.95, -15.69], ["Cu", -9.05, 2.98, -13.29], ["Rh", -18.06, -6.01, -8.58], ["Rh", -12.04, -6.01, -8.54], ["Rh", -6.04, -0.03, -8.45], ["Rh", -3.02, 3.01, -3.62], ["Rh", -12.02, -5.99, 1.16], ["Rh", -9.03, -9.02, -8.5]]}, "run_times": ["relaxations with the learned potential PET-MAD, and not DFT, 4 runs (210 atoms): 30 to 43 s each on 4 vCPUs (AMD EPYC).", "PBEsol relaxation, in VASP, 4 runs (210 atoms): 405 to 2,898 s each on 32 vCPUs (AMD EPYC, Intel Xeon).", "r²SCAN single point with optical matrix elements, in VASP, 6 runs (210 atoms): 1,344 to 4,375 s each on 32 vCPUs (AMD EPYC, Intel Xeon).", "PBEsol single point with optical matrix elements, in VASP, 6 runs (210 atoms): 1,406 to 1,967 s each on 32 vCPUs (AMD EPYC, Intel Xeon).", "LDA single point with optical matrix elements, in VASP, 6 runs (210 atoms): 1,102 to 1,883 s each on 32 vCPUs (AMD EPYC, Intel Xeon)."]}